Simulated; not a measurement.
{"formula": "NaAlNb(PO4)3", "space_group": "R3c", "property": "orbital make-up of the electronic states", "method": {"name": "r²SCAN, with Löwdin's projections of the states", "program": "our DFT code", "known_error": "In our tests on 61 crystals, our DFT code and VASP agreed within 0.05 eV on a centre and 1 point on a share nine times in ten, but another choice of orbitals often changes a share by 10 to 60% of itself, and typically moves a centre by 0.1 eV, or by 0.3 for an early metal's d and 0.7 for a metal's p."}, "notes": ["Our DFT code projects the states on free atoms' orbitals, made orthogonal by Löwdin's method, and our own script averages over energy, so counts and shares are approximate.", "A shell's centre is the mean energy of the middle 80% of its filled states, over all its element's atoms, and its marks are the means around their 10% and 90% points. Its count includes its share of the bonds, so a formally empty shell has one too.", "What a shell has below the lowest energy that is counted, as in the 2s bands of N, O and F, is left out, so its count can be short.", "Energies are from the valence-band top, and states are counted down to −12 eV. A shell may have gaps between its marks, so its centre is a mean and needn't be a level. Weight in a distant band can pull a mark far out, and the centre too.", "The shares of the highest filled and the lowest empty state are means over any states that are degenerate with them. Those within 0.3 eV can differ, since a flatter band nearby can outweigh that state.", "The rest of the states lies in shells that aren't named, such as most elements' outer s, or in no orbital, as between the atoms. Most metals' empty p shells aren't projected on, so their neighbours' counts and shares take in part of that weight.", "The remaining notes are on the crystal's structure and ground state.", "In a wide-gap oxide of Ti, V, Nb, Ta, Mo or W, the gap in r²SCAN is typically 0 to 15% below the measured edge of absorption, by our tests."], "values": {"filled_shells": {"Al 3p": {"electrons_per_atom": 0.8, "centre_eV": -5.67, "lower_mark_eV": -8.2, "upper_mark_eV": -2.7}, "Nb 4d": {"electrons_per_atom": 2.5, "centre_eV": -5.0, "lower_mark_eV": -8.7, "upper_mark_eV": -2.0}, "P 3p": {"electrons_per_atom": 1.1, "centre_eV": -5.42, "lower_mark_eV": -7.1, "upper_mark_eV": -2.4}, "O 2p": {"electrons_per_atom": 5.0, "centre_eV": -3.16, "lower_mark_eV": -7.0, "upper_mark_eV": -0.7}}, "shares_within_0.3_eV_of_the_valence_band_top_percent": {"O 2p": 98, "the rest": 1}, "shares_within_0.3_eV_of_the_conduction_band_bottom_percent": {"Nb 4d": 69, "O 2p": 21, "P 3p": 3, "the rest": 6}, "shares_of_the_highest_filled_state_percent": {"O 2p": 99, "the rest": 1}, "shares_of_the_lowest_empty_state_percent": {"Nb 4d": 70, "O 2p": 20, "P 3p": 3, "the rest": 7}}, "structure": {"cell": {"a": 8.508, "c": 21.783}, "sites": [["Na", "6a", 0, 0, -0.0015], ["Al", "6a", 0, 0, 0.1385], ["Nb", "6a", 0, 0, 0.3514], ["P", "18b", 0.0154, 0.2933, 0.2414], ["O", "18b", 0.0213, 0.1962, 0.9054], ["O", "18b", 0.0292, 0.1982, 0.1853], ["O", "18b", 0.1553, 0.4722, 0.967], ["O", "18b", 0.1795, 0.4788, 0.2491]], "relaxed_in": "r²SCAN", "starting_structure": "a calculated one from the Materials Project"}, "ground_state": {"method": "r²SCAN", "program": "our DFT code", "energy_above_hull_meV_per_atom": 0, "magnetic_order": "none"}, "run_times": {"this_property": ["Our DFT code, r²SCAN single point with density of states (36 atoms, 4×4×4 k-mesh, 8×8×8 k-mesh for the density of states): 92 s on 16 vCPUs (Intel Xeon)."]}}